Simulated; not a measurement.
{"formula": "ZnWO4", "space_group": "P2/c", "property": "Seebeck coefficient against doping and temperature", "of": {"carriers": "holes"}, "method": {"name": "Boltzmann equation at a constant relaxation time, on r²SCAN's bands with spin–orbit coupling", "program": "The DFT code and BoltzTraP2 26.3.1", "known_error": "In our only tests with gaps over 1 eV in r²SCAN, on three oxides and TiCoSb, whose gaps reach 2.2 eV, it fell short of all 14 measured coefficients, typically by a third."}, "notes": ["BoltzTraP2 interpolated the bands from 350 k-points that symmetry leaves distinct, and misses further points near the edges by about 1 meV.", "Each mass is that of one parabolic band with as many holes and the same conductivity or Seebeck coefficient.", "The values without an axis are for grains of all orientations side by side. In so low a symmetry the axes are the conductivity's principal ones, which are found anew at each doping and temperature.", "While one sign of carrier conducts, the coefficient depends on how the relaxation time changes with energy, and not on its length. The second set of values has scattering in proportion to the density of states, which in doped crystals missed measurements by more, nearly always falling short, and sometimes had the wrong sign.", "Doping only moves the Fermi level in the static crystal's bands, which is crude at 10²¹ per cm³. Phonon drag and polarons are left out, and whether the crystal can be so doped or so heated isn't calculated.", "The remaining notes are on the crystal's structure and ground state.", "In a wide-gap oxide of Ti, V, Nb, Ta, Mo or W, the gap in r²SCAN is typically 0 to 15% below the measured edge of absorption, by our tests."], "caution": "Some of these results are doubtful; see the notes after them.", "values": {"net_doping_per_cm3": [1e+18, 1e+19, 1e+20, 1e+21], "seebeck_coefficient_microvolt_per_K": {"300 K": [735, 537, 341, 158], "600 K": [810, 612, 414, 218], "900 K": [846, 648, 450, 252]}, "seebeck_coefficient_with_scattering_by_density_of_states_microvolt_per_K": {"300 K": [667, 469, 274, 107], "600 K": [766, 568, 370, 181], "900 K": [814, 616, 418, 223]}, "seebeck_coefficient_by_axis_microvolt_per_K": {"best conducting": {"300 K": [731, 532, 337, 159], "600 K": [808, 610, 412, 215], "900 K": [841, 643, 444, 246]}, "second": {"300 K": [738, 539, 342, 152], "600 K": [805, 607, 409, 213], "900 K": [843, 644, 446, 249]}, "third": {"300 K": [741, 543, 347, 167], "600 K": [823, 625, 427, 232], "900 K": [862, 664, 465, 268]}}, "conductivity_over_relaxation_time_1e18_per_ohm_m_s": {"300 K": [0.013, 0.13, 1.3, 11], "600 K": [0.0093, 0.093, 0.93, 8.7], "900 K": [0.0073, 0.073, 0.72, 6.9]}, "conductivity_over_relaxation_time_by_axis_1e18_per_ohm_m_s": {"best conducting": {"300 K": [0.017, 0.17, 1.7, 15], "600 K": [0.012, 0.12, 1.2, 11], "900 K": [0.0092, 0.092, 0.91, 8.7]}, "second": {"300 K": [0.015, 0.15, 1.4, 13], "600 K": [0.01, 0.1, 1.0, 9.3], "900 K": [0.0078, 0.078, 0.77, 7.3]}, "third": {"300 K": [0.0074, 0.074, 0.73, 6.7], "600 K": [0.0058, 0.058, 0.57, 5.5], "900 K": [0.0048, 0.048, 0.48, 4.6]}}, "fermi_level_below_the_valence_band_top_eV": {"300 K": [-0.16, -0.1, -0.04, 0.03], "600 K": [-0.38, -0.26, -0.14, -0.01], "900 K": [-0.62, -0.44, -0.26, -0.07]}, "conductivity_mass_in_electron_masses": {"300 K": [2.2, 2.2, 2.2, 2.5], "600 K": [3.0, 3.0, 3.0, 3.3], "900 K": [3.9, 3.9, 3.9, 4.1]}, "seebeck_mass_in_electron_masses": {"300 K": [6.5, 6.5, 6.5, 6.6], "600 K": [5.8, 5.8, 5.8, 5.6], "900 K": [5.1, 5.1, 5.1, 5.0]}, "highest_power_factor_over_relaxation_time_1e10_W_per_m_K2_s": {"300 K": 28, "600 K": 41, "900 K": 44}, "doping_at_that_power_factor_per_cm3": {"300 K": 9e+20, "600 K": 1e+21, "900 K": 1e+21}, "seebeck_coefficient_at_that_power_factor_microvolt_per_K": {"300 K": 163, "600 K": 218, "900 K": 252}, "gap_of_these_bands_eV": 3.28}, "structure": {"cell": {"a": 4.675, "b": 5.725, "c": 4.912, "beta": 90.57}, "sites": [["Zn", "2e", 0, 0.1797, 0.25], ["W", "2f", 0.5, 0.683, 0.25], ["O", "4g", 0.2438, 0.124, 0.5969], ["O", "4g", 0.2832, 0.394, 0.0635]], "relaxed_in": "r²SCAN", "starting_structure": "a measured one from the Crystallography Open Database"}, "ground_state": {"method": "r²SCAN", "program": "dft", "energy_above_hull_meV_per_atom": 0, "magnetic_order": "none"}, "notes_on_the_results": {"notes": ["The bands have a gap of 3.28 eV, against a gap of 3.29 eV without spin–orbit coupling.", "Within 0.3 eV of their top, the valence bands have maxima at a point near k = (0.25, 0.5, 0.39) (2 valleys), at a point near k = (0, 0.18, 0.28) (4 valleys), at the zone-boundary point k = (0, 0.5, 0) (one valley, 0.05 eV lower) and at a point near k = (0.21, 0.5, 0.32) (2 valleys, 0.14 eV lower). Here k is in the reciprocal axes of the conventional cell. Valleys with a barrier of under 15 meV between them count as one.", "The highest power factor is sought among the dopings of 10¹⁷ to 10²¹ per cm³ that give the coefficient the carriers' own sign, and leave the Fermi level within 0.5 eV of the gap. At 600 and 900 K it is still rising at one of those limits.", "The remaining notes are on the crystal's structure and ground state.", "Learned potentials relaxed some other structures of this formula and put them higher, and DFT didn't calculate them, so one may still be lower."]}, "run_times": {"this_property": ["r²SCAN+SOC single point with band energies, 2 runs (12 atoms, 72 k-points): 25 s (bands at 93 k-points) and 1.9 min (bands at 297 k-points) on 16 vCPUs (AMD EPYC).", "BoltzTraP2, band interpolation and Boltzmann transport (12 atoms, 12 bands, 350 irreducible k-points): 6 s on 4 vCPUs (Intel Xeon).", "BoltzTraP2, band interpolation and search for valleys (12 atoms, 12 bands, 350 irreducible k-points): 2 s on 4 vCPUs (Intel Xeon).", "Together these used 37 vCPU-minutes."]}}